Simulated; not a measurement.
{"formula": "RbMgSbSe3", "space_group": "P2_1/m", "property": "relaxed structure and formation energy", "method": {"name": "r²SCAN+rVV10", "program": "dft"}, "notes": ["A learned potential took the relaxation's first steps, and DFT finished it. No distortion of lower symmetry was looked for, except any that an order of spins or orbitals brings, so the crystal may be unstable against one.", "The values with spin–orbit coupling rest on a further run, with no atom moved. All the others leave it out.", "The hull is built from a list of measured and predicted phases of these elements, in the same method. Most of those were relaxed by a learned potential and then loosely by DFT, which in a few left the potential's cell as it was.", "A label such as Se1 counts that element's sites, in the structure's order.", "The formation energy is relative to bcc Rb, hcp Mg, rhombohedral Sb and trigonal Se.", "Our list of phases has no other structure of this formula, so none was compared.", "The gap in r²SCAN+rVV10 is typically 20 to 30% too narrow, by our tests."], "values": {"formation_energy_eV_per_atom": -0.993, "energy_above_hull_meV_per_atom": 44, "cohesive_energy_eV_per_atom": 3.25, "band_gap_eV": 1.52, "gap_is_direct": false, "least_direct_gap_eV": 1.73, "density_g_per_cm3": 4.09, "volume_Å3_per_atom": 31.68, "magnetic_order": "none", "formation_energy_with_spin_orbit_eV_per_atom": -0.988, "band_gap_with_spin_orbit_eV": 1.44, "least_direct_gap_with_spin_orbit_eV": 1.65, "dimensions_of_bonding": 3, "is_polar": false, "nearest_neighbours_Å": {"Mg–Se": 2.56, "Sb–Se": 2.6, "Rb–Se": 3.46}, "neighbours": {"Rb": "7 Se at 3.46 to 3.62 Å", "Mg": "4 Se (2 at 2.56, 1 at 2.58 and 1 at 2.62 Å) [MgSe₄ tetrahedron, angles 104 to 114°]", "Sb": "6 Se (5 at 2.60 to 2.97 and 1 at 3.46 Å)", "Se1": "1 Mg at 2.58 Å, 2 Sb at 2.86 Å and 3 Rb (1 at 3.47 and 2 at 3.62 Å)", "Se2": "3 Sb (1 at 2.60 and 2 at 2.97 Å) and 2 Rb at 3.46 Å", "Se3": "3 Mg (2 at 2.56 and 1 at 2.62 Å), 1 Sb at 3.46 Å and 2 Rb at 3.54 Å"}, "shortest_distances_of_other_pairs_Å": {"Mg–Mg": 3.19, "Mg–Sb": 3.65, "Sb–Sb": 3.97}, "lowest_mixture_of_other_formulas": [{"formula": "RbSbSe2", "space_group": "P-1", "share_of_atoms": 0.667, "formation_energy_eV_per_atom": -0.819, "structure_is_from": "the Materials Project"}, {"formula": "MgSe", "space_group": "Fm-3m", "share_of_atoms": 0.333, "formation_energy_eV_per_atom": -1.473, "structure_is_from": "the Materials Project"}], "energy_above_that_mixture_meV_per_atom": 44}, "structure": {"cell": {"a": 9.385, "b": 4.215, "c": 10.004, "beta": 106.12}, "sites": [["Rb", "2e", 0.1942, 0.25, 0.2329], ["Mg", "2e", 0.0944, 0.25, 0.6092], ["Sb", "2e", 0.662, 0.25, 0.1254], ["Se", "2e", 0.1315, 0.25, 0.8744], ["Se", "2e", 0.5545, 0.25, 0.8558], ["Se", "2e", 0.8098, 0.25, 0.4836]], "relaxed_in": "r²SCAN+rVV10", "before_relaxation": {"source": "a calculated one from the Alexandria database", "space_group": "P2_1/m", "cell": {"a": 9.723, "b": 4.264, "c": 10.183, "beta": 106.16}, "sites": [["Rb", "2e", 0.1906, 0.25, 0.2271], ["Mg", "2e", 0.0942, 0.25, 0.6054], ["Sb", "2e", 0.6566, 0.25, 0.1294], ["Se", "2e", 0.1423, 0.25, 0.8695], ["Se", "2e", 0.5572, 0.25, 0.8609], ["Se", "2e", 0.8152, 0.25, 0.4891]]}}, "notes_on_the_results": {"notes": ["Through its 4 Se, Mg shares edges with 2 Mg and 2 Sb, and corners with 2 Mg (Mg–Se–Mg 111°) and 1 Sb. Through its 6 Se, Sb shares edges with 2 Mg and 4 Sb, and a corner with 1 Mg. That count leaves out Rb.", "No moments survive from a start with parallel spins.", "The band gap is indirect, from a point near k = (0.03, 0.19, 0.39) to the zone-boundary point k = (0.5, 0, 0). The least direct gap lies at the zone-boundary point k = (0.5, 0, 0). Here k is in the reciprocal axes of the conventional cell."], "on_the_method": {"known_error": "On compounds with a large volume per atom in our tests, it missed measured formation enthalpies by 0.06 eV per atom and volumes by 1.7% on average. Its competing phases and elements may have used any of our builds. Put on one zero, their energies agreed within 0.13 meV per atom in nine of ten, but about one magnetic run in fifty ended in another state."}}, "run_times": {"relaxation_and_ground_state": ["The learned potential PET-MAD, first guess at the structure, which DFT may not use (12 atoms): 10 s on 4 vCPUs (Intel Xeon).", "r²SCAN+rVV10 single point, 2 runs (12 atoms): 15 s (18 k-points) and 35 s (24 k-points, spin-polarised) on 4 vCPUs (Intel Xeon).", "r²SCAN+rVV10 single point (12 atoms, 100 k-points): 14 s on 16 vCPUs (Intel Xeon).", "r²SCAN+rVV10 relaxation (12 atoms, 24 k-points, 8 steps): 18 s on 16 vCPUs (Intel Xeon).", "r²SCAN+rVV10 single point with band energies, 2 runs (12 atoms, 24 k-points): 12 s (bands at 43 k-points) and 21 s (bands at 70 k-points) on 16 vCPUs (Intel Xeon).", "r²SCAN+rVV10 single point with band energies (12 atoms, 24 k-points, bands at 15 k-points): 14 s on 4 vCPUs (Intel Xeon).", "r²SCAN+rVV10+SOC single point with band energies (12 atoms, 18 k-points, bands at 14 k-points): 25 s on 16 vCPUs (Intel Xeon).", "Together these used 29 vCPU-minutes."]}}